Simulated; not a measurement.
{"formula": "Sr4TeSe3", "space_group": "P2/c", "property": "spin–orbit splittings at the band edges", "method": {"name": "r²SCAN with spin–orbit coupling", "program": "dft", "known_error": "In our tests on 11 semiconductors with no atom heavier than tellurium, r²SCAN's split-off energies were typically 5% under the measured ones (in Carrier and Wei, arXiv:cond-mat/0403409), while its gaps are usually too narrow, and its spin splittings have had only one test against measurement (Sakano et al., arXiv:1205.3005)."}, "notes": ["The bands, and so the gap, were made self-consistent with spin–orbit coupling, with no atom moved.", "The crystal has an inversion, which with time reversal keeps every level twofold, so no band's spins are split.", "The remaining notes are on the crystal's structure and ground state.", "The gap in r²SCAN+rVV10 is typically 20 to 30% too narrow, by our tests.", "With spin–orbit coupling a gap in r²SCAN+rVV10 is usually too narrow, so it needn't be nearer the real one than the gap without."], "values": {"r²SCAN_gap_without_the_coupling_eV": 2.4, "r²SCAN_gap_with_the_coupling_eV": 2.23, "valence_top_at": "Γ", "conduction_bottom_at": "Γ", "valence_spin_splitting_meV": 0, "valence_spin_splitting_coefficient_α_eV_Å": 0, "conduction_spin_splitting_meV": 0, "conduction_spin_splitting_coefficient_α_eV_Å": 0}, "structure": {"cell": {"a": 7.779, "b": 8.989, "c": 7.776, "beta": 109.5}, "sites": [["Sr", "4g", 0.2522, 0.1184, 0.0073], ["Sr", "4g", 0.2626, 0.3679, 0.4981], ["Te", "2e", 0, 0.6256, 0.25], ["Se", "2e", 0, 0.1233, 0.25], ["Se", "2f", 0.5, 0.3731, 0.25], ["Se", "2f", 0.5, 0.8769, 0.25]], "relaxed_in": "r²SCAN+rVV10", "starting_structure": "a calculated one from the Alexandria database"}, "ground_state": {"method": "r²SCAN+rVV10", "program": "dft", "energy_above_hull_meV_per_atom": 17, "magnetic_order": "none"}, "notes_on_the_results": {"notes": ["Without the coupling, the valence edge at Γ has three levels within 65 meV. With it, the second pair of levels there lies 50 meV lower than the first, and the third 593 meV lower. The closest fit to one threefold level has a split-off energy of 567 meV. That doesn't count as a value, since without the coupling another level lies 611 meV lower, and the coupling here may be strong enough to mingle the two.", "Without the coupling, the conduction edge isn't a threefold level that lies clear of the other bands, so it gets no split-off energy."]}, "run_times": {"this_property": ["r²SCAN single point (16 atoms, 20 k-points): 16 s on 4 vCPUs (AMD EPYC).", "r²SCAN single point (16 atoms, 72 k-points): 15 s on 16 vCPUs (AMD EPYC).", "r²SCAN single point with band energies (16 atoms, 20 k-points, bands at 70 k-points): 18 s on 16 vCPUs (AMD EPYC).", "r²SCAN single point with band energies (16 atoms, 20 k-points, bands at 20 k-points): 24 s on 4 vCPUs (AMD EPYC).", "r²SCAN+SOC single point with band energies (16 atoms, 20 k-points, with a search for the band edges over many further k-points): 38 s on 16 vCPUs (AMD EPYC).", "Together these used 22 vCPU-minutes."]}}